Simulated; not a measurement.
{"formula": "SrMgSnSe4", "space_group": "Fdd2", "property": "relaxed structure and ground state", "method": {"name": "r²SCANh", "program": "dft", "in_general": "The crystal is relaxed with density functional theory in a plane-wave PAW code, using r²SCANh, a hybrid of r²SCAN with a tenth of exact exchange, with spin. DFT starts from a learned potential's guess (PET-MAD or PET-OMat) where that lies near the starting structure, and from the starting structure too where the guess goes far. A few collinear magnetic orders are tried wherever a moment survives, and the relaxation keeps the starting symmetry unless such an order lowers it. All this is at 0 K, for perfectly ordered crystals, without zero-point energy, spin–orbit coupling, a Hubbard U or long-range dispersion forces. Here r²SCAN relaxes each crystal first and searches its magnetic orders. r²SCANh then relaxes it again on a coarser k-mesh, and its energy is corrected to the usual mesh by the change that r²SCAN shows between the two. That leaves an error of about 2 meV per atom in an insulator, and up to 20 in a metal. Where both functionals give a crystal no moments and a gap of over 0.15 eV, and r²SCAN shows that the coarser mesh displaces its structure, that is corrected in the same way."}, "structure": {"cell": {"a": 21.943, "b": 22.105, "c": 13.468}, "sites": [["Sr", "8a", 0, 0, 0], ["Sr", "8a", 0, 0, 0.4958], ["Sr", "16b", 0.002, 0.2473, 0.9975], ["Mg", "16b", 0.0732, 0.3745, 0.2827], ["Mg", "16b", 0.1122, 0.3764, 0.7499], ["Sn", "16b", 0.0696, 0.1251, 0.2068], ["Sn", "16b", 0.1147, 0.1248, 0.7468], ["Se", "16b", 0.0316, 0.1233, 0.8745], ["Se", "16b", 0.0317, 0.3758, 0.6153], ["Se", "16b", 0.0387, 0.3743, 0.1018], ["Se", "16b", 0.0404, 0.1268, 0.3871], ["Se", "16b", 0.1231, 0.2136, 0.6286], ["Se", "16b", 0.1234, 0.0377, 0.6252], ["Se", "16b", 0.1241, 0.036, 0.129], ["Se", "16b", 0.124, 0.2133, 0.126]], "relaxed_in": "r²SCANh", "starting_structure": "a measured one from the Crystallography Open Database", "before_relaxation": {"space_group": "Fdd2", "cell": {"a": 21.76, "b": 21.858, "c": 13.406}, "sites": [["Sr", "8a", 0, 0, 0], ["Sr", "8a", 0, 0, 0.4958], ["Sr", "16b", 0.002, 0.2473, 0.9963], ["Mg", "16b", 0.0738, 0.3746, 0.2809], ["Mg", "16b", 0.1118, 0.3765, 0.7493], ["Sn", "16b", 0.0693, 0.1251, 0.2063], ["Sn", "16b", 0.1148, 0.1246, 0.7467], ["Se", "16b", 0.0317, 0.1232, 0.875], ["Se", "16b", 0.0323, 0.3758, 0.614], ["Se", "16b", 0.0377, 0.3743, 0.1014], ["Se", "16b", 0.0395, 0.1267, 0.3861], ["Se", "16b", 0.1225, 0.2146, 0.6289], ["Se", "16b", 0.1234, 0.037, 0.6249], ["Se", "16b", 0.1241, 0.0352, 0.1288], ["Se", "16b", 0.1236, 0.2144, 0.1262]]}}, "values": {"volume_Å3_per_atom": 29.16, "density_g_per_cm3": 4.45, "formation_energy_eV_per_atom": -1.323, "band_gap_eV": 3.02, "least_direct_gap_eV": 3.02, "magnetic_order": "none"}, "measured": ["Measured at an unlisted temperature: a = 21.760 Å, b = 21.858 Å and c = 13.406 Å (Assoud et al., Chemistry of Materials, 2004; COD 4000405). The relaxed volume is 2.5% larger. In the measured cell, the relaxed fractional coordinates put every atom within 0.03 Å of its measured place."], "notes_on_the_results": {"notes": ["Relaxed SrMgSnSe₄: space group Fdd2, 56 atoms in the primitive cell, 29.16 Å³ per atom, 4.45 g/cm³", "Neighbours: Sr1, Sr2 and Sr3 have 8 Se at 3.23 to 3.38 Å. Mg1 and Mg2 have 4 Se at 2.53 to 2.62 Å [MgSe₄, with angles of 96 to 127°]. Sn1 and Sn2 have 4 Se at 2.51 to 2.55 Å [SnSe₄, with angles of 100 to 122°]. Se1, Se2, Se3, Se4, Se5, Se6, Se7 and Se8 have 1 Sn at 2.51 to 2.55 Å, 1 Mg at 2.53 to 2.62 Å and 2 Sr at 3.23 to 3.38 Å. The shortest Mg–Sn distance is 3.32 Å.", "Formation energy: −1.323 eV per atom, from fcc Sr (space group Fm-3m, ferromagnetic in the lowest state that our search found in r²SCANh, unlike the real metal; the moments lower it by about 15 meV per atom), hcp Mg (space group P6_3/mmc), grey Sn (space group Fd-3m) and trigonal Se (space group P3_121).", "Magnetism: no moments.", "r²SCAN had relaxed the crystal to 29.27 Å³ per atom.", "Band gap (r²SCANh): 3.02 eV, direct, at Γ. On this structure r²SCAN's gap is 2.48 eV, and direct."]}, "run_times": {"this_calculation": ["The learned potential PET-MAD, first guess at the structure, which DFT may not use (56 atoms): 12 s on 4 vCPUs (Intel Xeon).", "r²SCAN single point, 3 runs (56 atoms): from 65 s (9 k-points, spin-polarised) to 1.8 min (3×3×3 k-mesh) on 16 vCPUs, summing to 4.0 min.", "r²SCAN single point (56 atoms, 4 k-points): 84 s on 4 vCPUs (Intel Xeon).", "r²SCAN relaxation (56 atoms, 9 k-points, 5 steps): 45 s on 16 vCPUs (AMD EPYC).", "r²SCANh relaxation (56 atoms, 4 k-points, 5 steps): 3.9 min on 32 vCPUs (Intel Xeon).", "r²SCAN single point with band energies, 3 runs (56 atoms, 9 k-points): from 56 s (bands at 13 k-points) to 75 s (bands at 14 k-points) on 16 vCPUs (AMD EPYC), summing to 3.3 min.", "r²SCANh single point with band energies (56 atoms, 4 k-points, bands at 2 k-points): 4.1 min on 32 vCPUs (Intel Xeon).", "Together these used 6.5 vCPU-hours."]}}